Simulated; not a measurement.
{"formula": "Ag2CuPS4", "space_group": "I-4", "property": "elastic stiffness", "method": {"name": "r²SCAN, from the stresses under strains of about 1% with the atoms relaxed, at 0 K", "program": "dft", "known_error": "In our tests of r²SCAN on semiconductors and insulators without moments, the bulk modulus was typically 6% from the measured one (167 crystals), and the shear modulus 4%, mostly too high (57)."}, "notes": ["The constants are the independent ones, in Voigt's notation, with x along a and y in the plane of a and b.", "The first three moduli are a polycrystal's, as Hill's means of Reuss's and Voigt's bounds, and they give the sound speeds and the Debye temperature. The hydrostatic bulk modulus is a single crystal's, in the limit of zero pressure. The minimum conductivity is Cahill's estimate of what vibrations alone would carry in the same solid fully disordered, at high temperature, and isn't the crystal's.", "An elastically stable crystal can still have unstable vibrations.", "The remaining notes are on the crystal's structure and ground state.", "r²SCAN puts Cu's and Ag's filled d levels too high, so such a compound's gap is typically 0.6 to 1.1 eV too narrow, and can close."], "caution": "Some of these results are doubtful; see the notes after them.", "values": {"bulk_modulus_GPa": 66.9, "shear_modulus_GPa": 13.7, "young_modulus_GPa": 38.6, "poisson_ratio": 0.4, "elastically_stable": true, "elastic_constants_GPa": {"C11": 89.7, "C12": 63.4, "C13": 57.3, "C33": 73.6, "C44": 11.8, "C66": 22.8, "C16": -3.1}, "density_g_per_cm3": 4.57, "hydrostatic_bulk_modulus_GPa": 66.1, "bulk_modulus_bounds_GPa": [66.1, 67.7], "shear_modulus_bounds_GPa": [13.2, 14.3], "universal_anisotropy_index": 0.43, "bulk_over_shear_modulus": 4.87, "young_moduli_along_x_y_z_GPa": [36.4, 36.4, 30.7], "linear_compressibilities_along_x_y_z_per_TPa": [3.47, 3.47, 8.19], "longitudinal_sound_speed_km_per_s": 4.32, "transverse_sound_speed_km_per_s": 1.73, "mean_sound_speed_km_per_s": 1.96, "debye_temperature_K": 216, "minimum_lattice_thermal_conductivity_W_per_m_K": 0.59}, "structure": {"cell": {"a": 5.645, "c": 10.004}, "sites": [["Ag", "2a", 0, 0, 0], ["Ag", "2c", 0, 0.5, 0.25], ["Cu", "2b", 0, 0, 0.5], ["P", "2d", 0, 0.5, 0.75], ["S", "8g", 0.1926, 0.2699, 0.6308]], "relaxed_in": "r²SCAN", "starting_structure": "a calculated one from the Alexandria database"}, "ground_state": {"method": "r²SCAN", "program": "dft", "energy_above_hull_meV_per_atom": 6, "magnetic_order": "none"}, "notes_on_the_results": {"notes": ["The constants are rough, as the different strains' results disagree by up to 8 GPa."]}, "run_times": {"this_property": ["r²SCAN relaxation in a fixed cell for the elastic constants, 4 runs (8 atoms, 5×5×5 k-mesh): from 16 s (5 steps) to 72 s (11 steps) on 16 vCPUs (AMD EPYC), summing to 2.8 min.", "r²SCAN relaxation in a fixed cell for the elastic constants (8 atoms, 5×5×5 k-mesh, 2 steps): 35 s on 4 vCPUs (AMD EPYC).", "Together these used 46 vCPU-minutes."]}}